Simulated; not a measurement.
{"formula": "PdAuF5", "space_group": "P-1", "property": "orbital make-up of the electronic states", "method": {"name": "r²SCAN, with Löwdin's projections of the states", "program": "our DFT code", "known_error": "In our tests on 61 crystals, our DFT code and VASP agreed within 0.05 eV on a centre and 1 point on a share nine times in ten, but another choice of orbitals often changes a share by 10 to 60% of itself, and typically moves a centre by 0.1 eV, or by 0.3 for an early metal's d and 0.7 for a metal's p."}, "notes": ["Our DFT code projects the states on free atoms' orbitals, made orthogonal by Löwdin's method, and our own script averages over energy, so counts and shares are approximate.", "A shell's centre is the mean energy of the middle 80% of its filled states, over all its element's atoms, and its marks are the means around their 10% and 90% points. Its count includes its share of the bonds, so a formally empty shell has one too.", "What a shell has below the lowest energy that is counted, as in the 2s bands of N, O and F, is left out, so its count can be short.", "Energies are from the valence-band top, and states are counted down to −12 eV. A shell may have gaps between its marks, so its centre is a mean and needn't be a level. Weight in a distant band can pull a mark far out, and the centre too.", "The shares of the highest filled and the lowest empty state are means over any states that are degenerate with them. Those within 0.3 eV can differ, since a flatter band nearby can outweigh that state.", "The rest of the states lies in shells that aren't named, such as most elements' outer s, or in no orbital, as between the atoms. Most metals' empty p shells aren't projected on, so their neighbours' counts and shares take in part of that weight.", "These states are calculated without spin–orbit coupling, which would split Au 5d.", "The remaining notes are on the crystal's structure and ground state.", "r²SCAN can choose the wrong magnetic order, or give one to a crystal that really has none."], "caution": "The crystal's structure or ground state is in some doubt; see the notes after the results.", "structure": {"cell": {"a": 4.147, "b": 5.016, "c": 5.571, "alpha": 91.38, "beta": 101.3, "gamma": 110.84}, "sites": [["Pd", "1a", 0, 0, 0], ["Au", "1g", 0, 0.5, 0.5], ["F", "1d", 0.5, 0, 0], ["F", "2i", 0.1455, 0.3907, 0.8242], ["F", "2i", 0.2005, 0.249, 0.3603]], "relaxed_in": "r²SCAN", "starting_structure": "a calculated one, made by putting other elements into a structure from the Materials Project or the Crystallography Open Database and relaxing it with the learned potential PET-OMat"}, "values": {"filled_shells": {"Pd 4d": {"electrons_per_atom": 8.2, "centre_eV": -2.06, "lower_mark_eV": -5.5, "upper_mark_eV": -0.6}, "Au 5d": {"electrons_per_atom": 8.7, "centre_eV": -4.26, "lower_mark_eV": -7.6, "upper_mark_eV": -2.2}, "F 2p": {"electrons_per_atom": 5.6, "centre_eV": -4.5, "lower_mark_eV": -7.0, "upper_mark_eV": -1.9}}, "shares_within_0.3_eV_of_the_valence_band_top_percent": {"Pd 4d": 55, "F 2p": 36, "Au 5d": 3, "the rest": 6}, "shares_within_0.3_eV_of_the_conduction_band_bottom_percent": {"Au 5d": 39, "F 2p": 33, "Pd 4d": 22, "the rest": 6}, "shares_of_the_highest_filled_state_percent": {"Pd 4d": 56, "F 2p": 39, "the rest": 4}, "shares_of_the_lowest_empty_state_percent": {"Pd 4d": 37, "Au 5d": 30, "F 2p": 28, "the rest": 5}}, "ground_state": {"method": "r²SCAN", "program": "our DFT code", "energy_above_hull_meV_per_atom": 27, "magnetic_order": "antiferromagnetic"}, "notes_on_the_results": {"notes": ["The remaining notes are on the crystal's structure and ground state.", "Without a U, the gap in r²SCAN of a compound with moments on an open d shell can be several times too narrow."]}, "run_times": {"this_property": ["Our DFT code, r²SCAN single point with density of states (14 atoms, 144 k-points, 960-point k-mesh for the density of states, spin-polarised): 58 s on 16 vCPUs (AMD EPYC)."]}}